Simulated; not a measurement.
{"formula": "Sr3OS2", "space_group": "C2/c", "property": "spin–orbit splittings at the band edges", "method": {"name": "r²SCAN with spin–orbit coupling", "program": "dft", "known_error": "In our tests on 11 semiconductors with no atom heavier than tellurium, r²SCAN's split-off energies were typically 5% under the measured ones (in Carrier and Wei, arXiv:cond-mat/0403409), while its gaps are usually too narrow, and its spin splittings have had only one test against measurement (Sakano et al., arXiv:1205.3005)."}, "notes": ["The bands, and so the gap, were made self-consistent with spin–orbit coupling, with no atom moved.", "The crystal has an inversion, which with time reversal keeps every level twofold, so no band's spins are split.", "Coordinates of k are in the reciprocal axes of the conventional cell.", "The remaining notes are on the crystal's structure and ground state.", "The gap in r²SCAN is typically 20 to 30% too narrow, by our tests."], "values": {"r²SCAN_gap_without_the_coupling_eV": 3.01, "r²SCAN_gap_with_the_coupling_eV": 3.01, "valence_top_at": "Γ", "conduction_bottom_at": "near k = (0.94, 0, −0.04)", "valence_spin_splitting_meV": 0, "valence_spin_splitting_coefficient_α_eV_Å": 0, "conduction_spin_splitting_meV": 0, "conduction_spin_splitting_coefficient_α_eV_Å": 0}, "structure": {"cell": {"a": 12.861, "b": 5.972, "c": 8.011, "beta": 108.15}, "sites": [["Sr", "4e", 0, 0.0467, 0.25], ["Sr", "8f", 0.1464, 0.4998, 0.5733], ["O", "4e", 0, 0.4586, 0.25], ["S", "8f", 0.1709, 0.0008, 0.0854]], "relaxed_in": "r²SCAN", "starting_structure": "a calculated one from the Alexandria database"}, "ground_state": {"method": "r²SCAN", "program": "dft", "energy_above_hull_meV_per_atom": 114, "magnetic_order": "none"}, "notes_on_the_results": {"notes": ["Without the coupling, neither edge is a threefold level that lies clear of the other bands, so no split-off energy is given."]}, "run_times": {"this_property": ["r²SCAN+SOC single point with band energies (12 atoms, 36 k-points, with a search for the band edges over many further k-points): 13 s on 16 vCPUs (AMD EPYC)."]}}